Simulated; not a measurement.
{"formula": "Ba8Sn4S15", "space_group": "Pca2_1", "property": "relaxed structure and ground state", "method": {"name": "r²SCAN+rVV10", "program": "dft", "in_general": "The crystal is relaxed with density functional theory in a plane-wave PAW code, using r²SCAN+rVV10, with spin. That is r²SCAN, a meta-GGA functional, with the nonlocal rVV10 term for dispersion forces. DFT starts from a learned potential's guess (PET-MAD or PET-OMat) where that lies near the starting structure, and from the starting structure too where the guess goes far. A few collinear magnetic orders are tried wherever a moment survives, and the relaxation keeps the starting symmetry unless such an order lowers it. All this is at 0 K, for perfectly ordered crystals, without zero-point energy, spin–orbit coupling or a Hubbard U."}, "values": {"volume_Å3_per_atom": 28.75, "density_g_per_cm3": 4.39, "formation_energy_eV_per_atom": -1.748, "cohesive_energy_eV_per_atom": 4.63, "band_gap_eV": 2.34, "least_direct_gap_eV": 2.36, "magnetic_order": "none"}, "structure": {"cell": {"a": 28.713, "b": 8.502, "c": 25.44}, "sites": [["Ba", "4a", 0.0124, 0.1562, 0], ["Ba", "4a", 0.0189, 0.5535, 0.1419], ["Ba", "4a", 0.0206, 0.0613, 0.3118], ["Ba", "4a", 0.0238, 0.3532, 0.4622], ["Ba", "4a", 0.1065, 0.743, 0.3748], ["Ba", "4a", 0.1177, 0.7972, 0.7203], ["Ba", "4a", 0.1238, 0.4201, 0.9068], ["Ba", "4a", 0.1283, 0.294, 0.7208], ["Ba", "4a", 0.1315, 0.9075, 0.1936], ["Ba", "4a", 0.1315, 0.945, 0.5398], ["Ba", "4a", 0.138, 0.3939, 0.2538], ["Ba", "4a", 0.1386, 0.7549, 0.0363], ["Ba", "4a", 0.2231, 0.5637, 0.4544], ["Ba", "4a", 0.2251, 0.0829, 0.9893], ["Ba", "4a", 0.2421, 0.446, 0.1233], ["Ba", "4a", 0.248, 0.9491, 0.3214], ["Sn", "4a", 0.0038, 0.0582, 0.1525], ["Sn", "4a", 0.0065, 0.5622, 0.305], ["Sn", "4a", 0.1182, 0.3267, 0.0716], ["Sn", "4a", 0.1217, 0.9104, 0.8892], ["Sn", "4a", 0.1262, 0.4288, 0.5617], ["Sn", "4a", 0.1434, 0.1659, 0.4021], ["Sn", "4a", 0.2369, 0.4341, 0.8092], ["Sn", "4a", 0.2433, 0.9205, 0.6369], ["S", "4a", 0.0191, 0.2694, 0.8748], ["S", "4a", 0.0419, 0.0666, 0.7185], ["S", "4a", 0.0438, 0.765, 0.6034], ["S", "4a", 0.0448, 0.5339, 0.7403], ["S", "4a", 0.0495, 0.8954, 0.0952], ["S", "4a", 0.0568, 0.7402, 0.8784], ["S", "4a", 0.0588, 0.4939, 0.0166], ["S", "4a", 0.0605, 0.2071, 0.2005], ["S", "4a", 0.0623, 0.3918, 0.3472], ["S", "4a", 0.0631, 0.2563, 0.5773], ["S", "4a", 0.0652, 0.0273, 0.4364], ["S", "4a", 0.0646, 0.7094, 0.2567], ["S", "4a", 0.1061, 0.6038, 0.4897], ["S", "4a", 0.1135, 0.0775, 0.9656], ["S", "4a", 0.134, 0.5499, 0.1395], ["S", "4a", 0.1374, 0.0475, 0.3088], ["S", "4a", 0.1432, 0.047, 0.8114], ["S", "4a", 0.1543, 0.5561, 0.6386], ["S", "4a", 0.1633, 0.5557, 0.7987], ["S", "4a", 0.1695, 0.0408, 0.6489], ["S", "4a", 0.1842, 0.4247, 0.0141], ["S", "4a", 0.1885, 0.7681, 0.9217], ["S", "4a", 0.1893, 0.9263, 0.4318], ["S", "4a", 0.1918, 0.2837, 0.5289], ["S", "4a", 0.1925, 0.091, 0.1125], ["S", "4a", 0.199, 0.6059, 0.3305], ["S", "4a", 0.2323, 0.2789, 0.8878], ["S", "4a", 0.2357, 0.7609, 0.2096], ["S", "4a", 0.2423, 0.773, 0.5555], ["S", "4a", 0.2451, 0.2661, 0.2372]], "relaxed_in": "r²SCAN+rVV10", "starting_structure": "a measured one from the Crystallography Open Database", "before_relaxation": {"space_group": "Pca2_1", "cell": {"a": 28.715, "b": 8.508, "c": 25.367}, "sites": [["Ba", "4a", 0.0126, 0.155, 0], ["Ba", "4a", 0.0182, 0.5545, 0.1428], ["Ba", "4a", 0.0201, 0.0617, 0.3128], ["Ba", "4a", 0.0239, 0.3533, 0.4631], ["Ba", "4a", 0.1069, 0.7438, 0.3759], ["Ba", "4a", 0.1172, 0.7947, 0.7213], ["Ba", "4a", 0.1237, 0.4208, 0.9069], ["Ba", "4a", 0.1281, 0.292, 0.7212], ["Ba", "4a", 0.1313, 0.9082, 0.1941], ["Ba", "4a", 0.1314, 0.9448, 0.5412], ["Ba", "4a", 0.1374, 0.394, 0.2546], ["Ba", "4a", 0.1377, 0.7536, 0.0368], ["Ba", "4a", 0.2237, 0.5648, 0.4554], ["Ba", "4a", 0.225, 0.084, 0.9904], ["Ba", "4a", 0.242, 0.4481, 0.1246], ["Ba", "4a", 0.248, 0.9487, 0.3218], ["Sn", "4a", 0.0038, 0.0591, 0.1528], ["Sn", "4a", 0.0069, 0.5638, 0.306], ["Sn", "4a", 0.1179, 0.3267, 0.0725], ["Sn", "4a", 0.122, 0.9118, 0.8902], ["Sn", "4a", 0.1266, 0.4293, 0.5622], ["Sn", "4a", 0.1437, 0.1656, 0.403], ["Sn", "4a", 0.2374, 0.4333, 0.8101], ["Sn", "4a", 0.2435, 0.9207, 0.6379], ["S", "4a", 0.019, 0.2703, 0.8754], ["S", "4a", 0.0418, 0.0651, 0.7185], ["S", "4a", 0.0433, 0.7652, 0.6038], ["S", "4a", 0.0449, 0.5318, 0.7425], ["S", "4a", 0.049, 0.8962, 0.0959], ["S", "4a", 0.0572, 0.7427, 0.8804], ["S", "4a", 0.0585, 0.493, 0.0175], ["S", "4a", 0.0601, 0.207, 0.201], ["S", "4a", 0.0618, 0.3917, 0.348], ["S", "4a", 0.0639, 0.257, 0.5784], ["S", "4a", 0.0655, 0.0273, 0.4373], ["S", "4a", 0.0646, 0.71, 0.2578], ["S", "4a", 0.1063, 0.6027, 0.4906], ["S", "4a", 0.114, 0.0793, 0.9661], ["S", "4a", 0.1334, 0.5503, 0.1401], ["S", "4a", 0.1372, 0.0476, 0.3097], ["S", "4a", 0.143, 0.0451, 0.8121], ["S", "4a", 0.154, 0.5554, 0.6393], ["S", "4a", 0.1642, 0.5537, 0.7987], ["S", "4a", 0.1698, 0.037, 0.6505], ["S", "4a", 0.1839, 0.4257, 0.015], ["S", "4a", 0.1883, 0.7699, 0.9224], ["S", "4a", 0.1893, 0.9266, 0.4327], ["S", "4a", 0.1919, 0.2851, 0.5299], ["S", "4a", 0.1932, 0.0919, 0.1142], ["S", "4a", 0.199, 0.6047, 0.3312], ["S", "4a", 0.2326, 0.2789, 0.8884], ["S", "4a", 0.235, 0.7611, 0.2101], ["S", "4a", 0.2425, 0.7746, 0.5566], ["S", "4a", 0.2443, 0.267, 0.2382]]}}, "measured": ["The calculation began from the structure of COD 4001863 (Luo et al., Chemistry of Materials, 2014, doi:10.1021/cm403369m)."], "notes_on_the_results": {"notes": ["Relaxed Ba₈Sn₄S₁₅: space group Pca2_1, 216 atoms in the primitive cell, 28.75 Å³ per atom, 4.39 g/cm³", "Neighbours: Ba1 has 7 S (6 at 3.11 to 3.45 and 1 at 3.97 Å) and 2 Sn at 3.83 and 3.97 Å [1 more S at 4.57 Å]. Ba2 and Ba3 have 8 S at 3.17 to 3.54 Å [more S from 4.16 Å]. Ba4 has 7 S (6 at 3.04 to 3.26 and 1 at 4.09 Å) and 2 Sn at 3.93 and 4.08 Å [1 more S at 4.51 Å]. Ba5 and Ba13 have 8 S at 3.11 to 3.61 Å. Ba6 and Ba8 have 7 S (6 at 3.06 to 3.23 and 1 at 3.66 to 3.67 Å) [1 more S at 4.11 to 4.23 Å]. Ba7 has 9 S (8 at 3.19 to 3.51 and 1 at 4.03 Å). Ba9 and Ba11 have 7 S at 3.02 to 3.44 Å. Ba10 and Ba15 have 8 S at 3.09 to 3.52 Å [more S from 4.20 Å]. Ba12 has 8 S at 3.15 to 3.79 Å and 1 Sn at 3.80 Å. Ba14 has 8 S at 3.08 to 3.35 Å. Ba16 has 8 S at 3.24 to 3.49 Å. Sn1, Sn2, Sn4, Sn5, Sn7 and Sn8 have 4 S at 2.36 to 2.43 Å [SnS₄, with angles of 94 to 122°]. Sn3 has 4 S (3 at 2.54 to 2.62 and 1 at 3.11 Å) [SnS₄, with angles of 84 to 167°; 1 more S at 3.43 Å]. Sn6 has 4 S (3 at 2.54 to 2.68 and 1 at 3.33 Å) [SnS₃ trigonal pyramid; 2 more S at 3.65 to 3.71 Å]. S1 and S13 have 1 Sn at 2.40 to 2.43 Å and 5 Ba (4 at 3.15 to 3.61 and 1 at 3.97 to 4.09 Å). S2, S4, S6, S10, S18, S19, S20 and S28 have 1 Sn at 2.36 to 2.38 Å and 3 Ba at 3.06 to 3.47 Å. S3, S5, S8, S14, S24, S27 and S30 have 1 Sn at 2.38 to 2.42 Å and 4 Ba at 3.05 to 3.67 Å. S7, S11, S12, S15, S16, S21, S22, S23 and S29 have 1 Sn at 2.41 to 2.68 Å and 5 Ba at 3.02 to 3.54 Å. S9 has 2 Sn at 2.41 and 3.33 Å and 4 Ba at 3.15 to 3.32 Å. S17 has 1 Sn at 2.38 Å and 4 Ba (3 at 3.15 to 3.24 and 1 at 4.03 Å). S25 has 2 Sn at 2.42 and 3.11 Å and 4 Ba (3 at 3.12 to 3.35 and 1 at 3.79 Å). S26 has 1 Sn at 2.41 Å and 4 Ba (1 at 3.11, 1 at 3.18 and 2 at 3.25 Å). The shortest Ba–Sn distance is 3.71 Å and Ba–Ba 3.92 Å.", "Formation energy: −1.748 eV per atom, from bcc Ba (space group Im-3m), grey Sn (space group Fd-3m) and orthorhombic S₈ (space group Fddd).", "Magnetism: no moments survive from a start with parallel spins.", "Band gap (r²SCAN+rVV10): 2.34 eV, indirect, from the zone-boundary point k = (0, 0.5, 0) to Γ. The least direct gap is 2.36 eV, at Γ. Here k is in the reciprocal axes of the conventional cell.", "Spin–orbit coupling: no result, so neither the bands nor the formation energy is corrected for it. The run didn't finish."], "on_the_method": {"caveats": ["Spin–orbit coupling: no result, so neither the bands nor the formation energy is corrected for it."]}}, "run_times": {"this_calculation": ["The learned potential PET-MAD, first guess at the structure, which DFT may not use (216 atoms): 28 s on 4 vCPUs (Intel Xeon).", "r²SCAN+rVV10 single point (216 atoms, 3 k-points, spin-polarised): 13 min on 32 vCPUs (Intel Xeon).", "r²SCAN+rVV10 single point, 2 runs (216 atoms): 5.4 min (3 k-points) and 12 min (6 k-points) on 16 vCPUs (Intel Xeon).", "r²SCAN+rVV10 relaxation (216 atoms, 3 k-points, 7 steps): 14 min on 16 vCPUs (Intel Xeon).", "r²SCAN+rVV10 single point with band energies, 2 runs (216 atoms, 3 k-points): 26 min (bands at 17 k-points) and 31 min (bands at 15 k-points) on 16 vCPUs (Intel Xeon).", "r²SCAN+rVV10+SOC single point with band energies, out of memory (216 atoms, 3 k-points, bands at 12 k-points): 3 s on 32 vCPUs (Intel Xeon).", "Together these used 31 vCPU-hours."]}}